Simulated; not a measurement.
{"formula": "CsPaOBr4", "space_group": "C2/m", "property": "refractive index and optical absorption", "method": {"name": "r²SCAN with spin–orbit coupling, by independent particles, with the shift that would give HSE06's gap without the coupling, and without excitons, local fields or phonons", "program": "dft", "known_error": "In our tests it missed 15 measured gaps of compounds of Tl, Pb or Bi by 0.4 eV on average, mostly too low, and eight refractive indices were 4% too high."}, "notes": ["Each transition is smeared by 0.1 eV, which limits how well an onset is placed.", "r²SCAN misplaces the f levels of Pa, so the transitions from or to them are unreliable.", "The remaining notes are on the crystal's structure and ground state.", "Few compounds of Pa have been made, so a missing competing phase is likelier than usual.", "Where empty 5f levels set the gap, that in r²SCAN+rVV10 can be far narrower than a hybrid functional's, and we haven't tested it against measurement.", "With spin–orbit coupling a gap in r²SCAN+rVV10 is usually too narrow, so it needn't be nearer the real one than the gap without."], "caution": "The crystal's structure or ground state is in some doubt; see the notes after the results.", "structure": {"cell": {"a": 13.282, "b": 4.17, "c": 8.688, "beta": 110.07}, "sites": [["Cs", "2a", 0, 0, 0], ["Pa", "2d", 0, 0.5, 0.5], ["O", "2c", 0, 0, 0.5], ["Br", "4i", 0.3432, 0, 0.1914], ["Br", "4i", 0.3527, 0, 0.658]], "relaxed_in": "r²SCAN+rVV10", "starting_structure": "a guess, made by putting other elements into another crystal's structure, and relaxing or resizing it with learned potentials"}, "values": {"refractive_index_at_long_wavelengths": 1.87, "electronic_permittivity": 3.51, "refractive_index_at_589_nm": 1.92, "refractive_index_at_589_nm_by_polarisation": {"along b": 1.84, "nearly perpendicular to the bc plane": 1.95, "at 9° from c": 1.99}, "birefringence_at_long_wavelengths": 0.124, "birefringence_at_589_nm": 0.15, "abbe_number": 23, "onset_of_direct_absorption_at_1_per_μm_eV": 3.73, "onset_above_band_gap_eV": 0.27, "onset_of_direct_absorption_at_10_per_μm_eV": 4.22, "direct_absorption_at_589_nm_per_μm": 0, "efficiency_of_an_ideal_solar_cell_0.5_μm_thick_by_direct_absorption_percent": 0.4}, "ground_state": {"method": "r²SCAN+rVV10", "program": "dft", "energy_above_hull_meV_per_atom": 2, "magnetic_order": "none"}, "notes_on_the_results": {"notes": ["Every transition is moved up by 1.30 eV, which without the coupling would make the least direct gap 3.84 eV, as in HSE06. The coupling narrows r²SCAN's least direct gap by 0.15 eV, to 2.39 eV, which the shift makes 3.69 eV. It narrows r²SCAN's band gap by 0.24 eV, and the same change turns the 3.70 eV in HSE06 into 3.46 eV.", "Some polarisation reaches 1 per μm at 3.70 eV, and at 3.96 eV all of them do, a spread of 0.26 eV. The first polarisation lies at 33° from c and the last along b, 90° apart.", "Up to 11 eV, the mean ε₂, smoothed by 0.1 eV, has peaks of 2.0 at 4.7 eV, 3.2 at 7.0 eV and 4.5 at 9.7 eV.", "Without the coupling, by the same functional and shift, absorption would reach 1 per μm at 4.03 eV, which is 0.33 eV above its band gap of 3.70 eV; the spread between polarisations would be 0.20 eV; the index at 589 nm would be 1.93; the Abbe number would be 22.8; a film's efficiency would be 0.0%.", "The remaining notes are on the crystal's structure and ground state.", "The crystal's strongest bonds, judged by their lengths, formed layers before its relaxation, and now form a three-dimensional network."]}, "run_times": {"this_property": ["r²SCAN single point, 2 runs (7 atoms): 8 s (48 k-points) and 15 s (200 k-points) on 4 vCPUs (AMD EPYC).", "r²SCAN single point with band energies, 2 runs (7 atoms, 48 k-points): 10 s (bands at 27 k-points) and 13 s (bands at 88 k-points) on 4 vCPUs (AMD EPYC).", "HSE06 single point with band energies (7 atoms, 48 k-points, bands at 5 k-points): 89 s on 16 vCPUs (AMD EPYC).", "r²SCAN+SOC single point with band energies (7 atoms, 48 k-points, with a search for the band edges over many further k-points): 10 s on 16 vCPUs (AMD EPYC).", "r²SCAN+SOC single point with independent-particle optics (7 atoms, 100 k-points, 2,700-point k-mesh for the optics, 104 empty bands): 11 min on 32 vCPUs (AMD EPYC).", "r²SCAN single point with independent-particle optics (7 atoms, 100 k-points, 2,700-point k-mesh for the optics, 80 bands): 51 s on 16 vCPUs (AMD EPYC).", "r²SCAN single point with independent-particle optics (7 atoms, 100 k-points, 80 bands, k·p interpolation between the k-points): 37 s on 4 vCPUs (AMD EPYC).", "Together these used 6.5 vCPU-hours."]}}